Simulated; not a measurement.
{"material": "amorphous Ti₇₃Ta₁₄Zn₁₃ oxide", "nominal_atomic_percent": {"O": 65.99, "Ta": 4.76, "Ti": 24.83, "Zn": 4.42}, "how_its_cells_were_made": "The learned potential PET-MAD-S 1.6 cooled 6 melts of about 99 atoms (starting temperature 2900 to 3400 K) at 63 to 76 K/ps, with its pressure corrected to DFT's, to 45% of their starting temperature, and then to 300 K in a few ps. VASP, in r²SCAN+rVV10 without spin, then relaxed each glass's atoms and volume at 0 K. Springs kept the hot anions from pairing. So fast a quench leaves more disorder than a real glass has, and the composition may really crystallise or unmix.", "cell": "Number 3 of 6. One cell's values scatter about the glass's.", "atoms_in_the_cell": {"O": 64, "Ta": 4, "Ti": 25, "Zn": 4}, "structure": {"method": "A learned potential's quench, last relaxed in r²SCAN+rVV10 by our DFT code.", "cubic_cell_side_angstrom": 10.473, "positions_angstrom": {"O": [[9.99, 10.1, 4.54], [3.32, 2.51, 5.57], [0.18, 5.33, 9.79], [3.97, 9.97, 9.54], [5.47, 2.85, 4.62], [3.0, 4.28, 7.59], [9.42, 7.76, 1.4], [3.49, 3.26, 2.69], [1.84, 6.94, 8.42], [4.55, 0.56, 4.01], [2.0, 4.36, 4.86], [4.07, 7.62, 10.32], [1.72, 6.73, 5.78], [6.5, 1.91, 6.6], [7.33, 6.47, 2.82], [8.77, 2.79, 6.03], [3.46, 2.27, 10.07], [0.42, 1.02, 10.21], [10.11, 7.88, 6.51], [7.83, 9.04, 3.53], [1.73, 9.93, 8.64], [3.08, 4.84, 10.43], [1.56, 8.43, 0.29], [0.73, 7.83, 3.75], [0.49, 1.99, 5.44], [3.88, 8.28, 7.58], [8.01, 1.1, 4.39], [7.79, 6.76, 9.95], [1.58, 2.0, 7.96], [5.48, 5.01, 3.33], [8.54, 4.61, 1.01], [3.1, 5.85, 3.43], [9.1, 6.28, 7.87], [7.36, 4.77, 5.45], [6.46, 0.32, 8.9], [0.75, 3.41, 1.35], [0.23, 10.32, 6.79], [8.99, 1.25, 7.93], [5.53, 7.86, 4.31], [7.33, 7.33, 5.91], [5.68, 3.22, 1.31], [5.58, 3.12, 8.77], [2.52, 1.06, 1.97], [1.2, 6.27, 1.86], [6.47, 8.26, 8.32], [0.29, 10.09, 2.17], [9.7, 1.86, 2.49], [5.0, 5.81, 8.49], [6.3, 8.52, 0.75], [8.17, 3.91, 8.62], [2.29, 9.78, 5.0], [4.05, 0.86, 7.43], [0.34, 4.56, 6.86], [7.82, 3.53, 3.15], [10.24, 4.91, 3.61], [8.15, 9.63, 6.42], [5.86, 5.63, 0.59], [3.3, 8.92, 2.46], [9.29, 9.11, 8.86], [8.18, 10.17, 1.4], [7.61, 1.9, 10.37], [5.58, 9.97, 6.09], [5.28, 0.63, 1.23], [4.7, 5.53, 5.58]], "Ta": [[3.89, 4.1, 4.29], [1.57, 3.12, 6.4], [7.18, 2.2, 8.47], [5.82, 6.99, 9.77]], "Ti": [[0.75, 1.36, 1.41], [1.31, 5.97, 3.93], [9.01, 0.16, 3.02], [3.0, 10.42, 3.47], [2.86, 0.98, 8.81], [2.63, 8.39, 9.29], [6.88, 8.94, 5.16], [6.66, 4.66, 1.91], [0.68, 8.96, 5.36], [4.87, 1.35, 5.73], [7.35, 2.89, 4.87], [0.57, 6.41, 7.26], [0.62, 8.18, 1.8], [6.86, 0.33, 0.29], [5.08, 9.61, 7.88], [4.08, 4.23, 8.98], [6.29, 6.1, 4.73], [1.42, 4.98, 0.59], [8.83, 5.31, 9.67], [9.37, 0.96, 5.96], [7.71, 8.01, 1.94], [9.52, 3.8, 2.4], [10.33, 0.1, 8.6], [4.21, 2.21, 1.31], [8.38, 8.14, 7.57]], "Zn": [[8.78, 4.62, 6.77], [4.42, 9.31, 0.93], [4.03, 7.42, 3.31], [3.58, 6.44, 6.9]]}}, "density": {"method": "The volume that VASP's r²SCAN+rVV10 gave after the learned potential's quench.", "known_error": "It was 4% from the measured density (root mean square) in 45 oxide glasses and dense films.", "g_per_cm3": 4.63}, "thermal_conductivity": {"method": "Calculated by the harmonic theory of Allen and Feldman, in r²SCAN+rVV10 without spin, by our plane-wave PAW DFT code. That relaxed the cell's atoms again at its volume, to 0.003 eV/Å, and found its force constants by perturbation theory, at 500 eV and Γ. They were interpolated to 4×4×4 wavevectors, with the long-ranged forces of the Born charges. A mode's diffusivity sums its couplings to the others by the heat flux, and we gave that sum's delta function a Gaussian's standard deviation of 1.2 meV, which is four spacings of the lower half of the modes. The modes have Bose–Einstein statistics, and the structure is frozen at every temperature. Anharmonicity, the long free paths of sound waves, any electrons' heat and a film's interfaces are left out.", "known_error": "It usually reads low, and it failed its check on films. For about 55 bulk oxide glasses at room temperature, it gave a median 0.8 of the measured value, and 0.65 to 1.1 for eight in ten. About a quarter of those were measured as diffusivities, which we multiplied by our own heat capacities. For 19 oxide and nitride films the median was 0.8 too, but that range was 0.5 to 1.6, and it predicted the changes between one laboratory's films no better than assuming none. In–Zn and In–Ga–Zn oxides read 0.45 to 0.75, and no oxide of Hf or Zr could be checked. Other temperatures are nearly unchecked, and the cold values can be much lower still, as Si₃N₄'s was at 100 K.", "cautions": ["Some of these results are doubtful; see the notes after them."], "at_300_k_w_per_m_k": 1.08, "along_x_y_and_z_at_300_k_w_per_m_k": [1.06, 1.12, 1.07], "by_temperature_w_per_m_k": {"100 K": 0.494, "150 K": 0.717, "200 K": 0.88, "250 K": 0.996, "300 K": 1.08, "400 K": 1.19, "500 K": 1.25, "600 K": 1.28}, "notes_on_the_results": {"cautions": ["In this cell, some interpolated modes away from Γ are imaginary, and are left out."]}}, "dielectric_response": {"method": "Perturbation theory in r²SCAN+rVV10 by our DFT code, on a shifted 2×2×2 mesh, with the ions' part from the harmonic modes at Γ. One soft mode can dominate that part in a cell.", "known_error": "These weren't themselves checked against measurements. In 356 oxide cells both constants were a median 2% above those of a method in VASP, whose static constant erred by about 25% against measured oxides. That one was 1.6 to 1.8 times too high for five of nine films with much La or Zr, and only 0.4 to 0.6 of the four highest measured constants, those of Nb₂O₅, SrTa₂O₆, LaLuO₃ and a bismuth borate.", "electronic_dielectric_constant": 5.25, "static_dielectric_constant": 29.0, "mean_born_charges_e": {"O": -2.65, "Ta": 6.92, "Ti": 5.3, "Zn": 2.4}}, "run_times": ["r²SCAN+rVV10 relaxation, perturbation theory with a field and Allen–Feldman sums in our DFT code (97 atoms): 551 s on 16 vCPUs (AMD EPYC)."]}